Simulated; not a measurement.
{"formula": "BiCu6S6", "space_group": "Cm", "property": "orbital make-up of the electronic states", "method": {"name": "r²SCAN, with Löwdin's projections of the states", "program": "our DFT code", "known_error": "In our tests on 61 crystals, our DFT code and VASP agreed within 0.05 eV on a centre and 1 point on a share nine times in ten, but another choice of orbitals often changes a share by 10 to 60% of itself, and typically moves a centre by 0.1 eV, or by 0.3 for an early metal's d and 0.7 for a metal's p."}, "notes": ["Our DFT code projects the states on free atoms' orbitals, made orthogonal by Löwdin's method, and our own script averages over energy, so counts and shares are approximate.", "A shell's centre is the mean energy of the middle 80% of its filled states, over all its element's atoms, and its marks are the means around their 10% and 90% points. Its count includes its share of the bonds, so a formally empty shell has one too.", "Energies are from the Fermi level, and states are counted down to −12 eV, or −17 for Bi 6s, Bi 6p and S 3p. A shell may have gaps between its marks, so its centre is a mean and needn't be a level. Weight in a distant band can pull a mark far out, and the centre too.", "Densities of states are of both spins, and are converged to about 5%, except beside narrow peaks and in dips. Those at the Fermi level are averaged over about 0.1 eV, so beside a steep edge they take in its tail.", "The rest of the states lies in shells that aren't named, such as most elements' outer s, or in no orbital, as between the atoms. Most metals' empty p shells aren't projected on, so their neighbours' counts and shares take in part of that weight.", "These states are calculated without spin–orbit coupling, which would split Bi 6p."], "structure": {"cell": {"a": 6.838, "b": 3.74, "c": 18.777, "beta": 91.15}, "sites": [["Bi", "2a", 0, 0, 0], ["Cu", "2a", 0.1247, 0, 0.3501], ["Cu", "2a", 0.3436, 0, 0.4585], ["Cu", "2a", 0.3501, 0, 0.2112], ["Cu", "2a", 0.4597, 0, 0.6844], ["Cu", "2a", 0.6359, 0, 0.5518], ["Cu", "2a", 0.6745, 0, 0.7921], ["S", "2a", 0.0259, 0, 0.2407], ["S", "2a", 0.307, 0, 0.5802], ["S", "2a", 0.3319, 0, 0.0885], ["S", "2a", 0.6539, 0, 0.4176], ["S", "2a", 0.6682, 0, 0.9108], ["S", "2a", 0.9859, 0, 0.7511]], "relaxed_in": "r²SCAN", "starting_structure": "a calculated one from the Materials Project"}, "values": {"filled_shells": {"Bi 6s": {"electrons_per_atom": 1.9, "centre_eV": -10.1, "lower_mark_eV": -14.1, "upper_mark_eV": -2.4}, "Bi 6p": {"electrons_per_atom": 2.2, "centre_eV": null, "lower_mark_eV": null, "upper_mark_eV": -1.7}, "Cu 3d": {"electrons_per_atom": 9.6, "centre_eV": -2.39, "lower_mark_eV": -4.2, "upper_mark_eV": -1.1}, "S 3p": {"electrons_per_atom": 4.8, "centre_eV": -3.49, "lower_mark_eV": -5.9, "upper_mark_eV": -0.5}}, "states_at_the_fermi_level_per_eV_per_atom": 0.59, "mean_states_per_eV_per_atom_in_ranges_from_the_fermi_level": {"−1.5 to 0 eV": 0.92, "−0.3 to 0 eV": 0.8, "0 to 0.3 eV": 0.45, "0 to 1.5 eV": 0.15}, "shares_at_the_fermi_level_percent": {"S 3p": 53, "Cu 3d": 40, "Bi 6s": 2, "Bi 6p": 1, "the rest": 4}, "states_at_the_fermi_level_per_eV_per_atom_of_its_element": {"Bi 6s": 0.16, "Bi 6p": 0.051, "Cu 3d": 0.5, "S 3p": 0.68}}, "ground_state": {"method": "r²SCAN", "program": "our DFT code", "energy_above_hull_meV_per_atom": 56, "magnetic_order": "none"}, "notes_on_the_results": {"notes": ["Part of Bi 6p lies far down, among the s bands, which pull its lower mark down to −13.0 eV, and can pull its centre too, which comes out at −4.82 eV, so neither is given as a value.", "Within 1.5 eV of the Fermi level the density of states, per eV and atom and averaged over about 0.1 eV, is highest (1.19) at the lower end of that range. Within 1.5 eV of the Fermi level it is lowest (0.000) at the upper end of that range.", "The remaining notes are on the crystal's structure and ground state.", "The crystal's relaxation began in space group P1 with 13 atoms in the primitive cell, and ended within 0.03 Å of the higher symmetry of space group Cm."]}, "run_times": {"this_property": ["Our DFT code, r²SCAN single point with density of states (13 atoms, 330 k-points, 1,520-point k-mesh for the density of states): 7.1 min on 16 vCPUs (Intel Xeon)."]}}